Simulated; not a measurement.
{"formula": "Pd2ZrSe3", "space_group": "P2_1/m", "property": "electric field gradients and quadrupole couplings", "method": {"name": "r²SCAN+rVV10", "program": "dft", "known_error": "In our tests on 74 crystals, 83 quadrupole couplings of various elements lay typically 10% from the measured ones, and within 25% four times in five, though small ones can be far off."}, "notes": ["The gradients are for atoms at rest. Vzz is the tensor's principal value of largest size. A coupling is the size of eQVzz/h, for the isotope's tabulated quadrupole moment Q (Stone, IAEA, INDC(NDS)-0833, 2021). A site's number counts its element's sites in the structure's order."], "caution": "Some of these results are doubtful; see the notes after them.", "structure": {"cell": {"a": 6.89, "b": 3.859, "c": 9.899, "beta": 96}, "sites": [["Pd", "2e", 0.0796, 0.25, 0.4179], ["Pd", "2e", 0.5856, 0.25, 0.085], ["Zr", "2e", 0.2124, 0.25, 0.7073], ["Se", "2e", 0.5754, 0.25, 0.8203], ["Se", "2e", 0.7094, 0.25, 0.4867], ["Se", "2e", 0.9616, 0.25, 0.1621]], "relaxed_in": "r²SCAN+rVV10", "starting_structure": "a calculated one from the Alexandria database"}, "values": {"sites": {"Pd1": {"Vzz_1e21_V_per_m2": null}, "Pd2": {"Vzz_1e21_V_per_m2": null}, "Zr": {"Vzz_1e21_V_per_m2": 2.47, "asymmetry": 0.3, "Vzz_axis": "at 64° to its shortest bond (to Se)", "isotope": "91Zr", "quadrupole_coupling_size_MHz": 10.5, "highest_NQR_line_MHz": 3.1}, "Se1": {"Vzz_1e21_V_per_m2": -23.8, "asymmetry": 0.47}, "Se2": {"Vzz_1e21_V_per_m2": 15.0, "asymmetry": 0.99}, "Se3": {"Vzz_1e21_V_per_m2": 16.4, "asymmetry": 0.21}}}, "ground_state": {"method": "r²SCAN+rVV10", "program": "dft", "energy_above_hull_meV_per_atom": 149, "magnetic_order": "none"}, "notes_on_the_results": {"notes": ["In 10²¹ V/m², Vzz comes out as +5.62 (asymmetry 0.10) at Pd1 and −9.15 (asymmetry 0.70) at Pd2. That isn't given as a value, since it's what is left of large parts that cancel, on which our codes have disagreed.", "At Se1, Se2 and Se3, a coarser mesh of k-points may change the gradient by up to a quarter, or by 0.04 × 10²¹ V/m² where it is small.", "Where the asymmetry is near 1, Vzz's sign and axis say little."]}, "run_times": {"this_property": ["r²SCAN+rVV10 single point with electric field gradients, 2 runs (12 atoms): 23 s (336 k-points) and 41 s (720 k-points) on 16 vCPUs (Intel Xeon)."]}}